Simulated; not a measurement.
{"formula": "Na2Se", "space_group": "Fm-3m", "property": "an insulator's gap by GW with its levels iterated, and r²SCAN's screening held", "method": {"name": "evGW₀, starting from the crystal as relaxed in r²SCAN+rVV10", "program": "VASP 6.6.1; our DFT code", "as_run": ["evGW₀, by VASP on top of our DFT code's G₀W₀, on the structure that r²SCAN+rVV10 relaxed in our DFT code, without spin–orbit coupling or phonons. The levels in G are iterated, while the orbitals and the screening stay r²SCAN's."], "by_quantity": ["band gap, least direct gap: evGW₀"], "in_general": "The quasiparticle levels are put back into the Green's function until they reproduce themselves, while the orbitals and the screening stay r²SCAN's. That suits s and p semiconductors, and fails where r²SCAN's bands are poor. Spin–orbit coupling and phonons are left out. On nine simple solids it missed measured gaps, with phonons' effect removed, by 0.1 eV on average and 0.4 at worst. Our DFT code calculates the first step and VASP the further cycles. Our own scripts extrapolate the first step in plane waves and k-points, add the cycles' change, and interpolate onto denser bands."}, "notes": ["evGW₀, by VASP on top of our DFT code's G₀W₀, on the structure that r²SCAN+rVV10 relaxed in our DFT code, without spin–orbit coupling or phonons. The levels in G are iterated, while the orbitals and the screening stay r²SCAN's."], "caution": "Some of these results are doubtful; see the notes after them.", "structure": {"cell": {"a": 6.751}, "sites": [["Na", "8c", 0.25, 0.25, 0.25], ["Se", "4a", 0, 0, 0]], "relaxed_in": "r²SCAN+rVV10", "starting_structure": "a measured one from the Crystallography Open Database"}, "values": {"band_gap_by_evGW₀_in_eV": 4.49, "least_direct_gap_by_evGW₀_in_eV": 4.49}, "notes_on_the_results": {"notes": ["Band gap by evGW₀: 4.49 eV, direct, at Γ. Other k-points, in another valley or along a flat band, lie so near an edge in energy that whether the gap is direct is too close to tell.", "Between the two edge states r²SCAN gives a gap of 2.70 eV, one step of GW from it gives 4.22 and evGW₀ gives 4.49.", "One step keeps only the share Z of the correction, 0.77 at the top and 0.82 at the bottom, and iterating the levels restores part of the rest.", "Convergence: the first step is our DFT code's, extrapolated in its k-mesh and basis, with a remainder that is fitted to higher cutoffs in small cells. What the cycles add to it is VASP's, on 27 k-points with the screening cut off at 100 eV. The numerical error is about ±0.09 eV, its largest part from the first step's extrapolations."], "on_the_method": {"caveats": ["The numerical error is about ±0.09 eV, its largest part from the first step's extrapolations."], "uncertainty_of_the_calculation": {"band gap": "0.09 eV"}}}, "run_times": {"this_calculation": ["Our DFT code, G₀W₀@r²SCAN quasiparticle energies with their ground state, 6 runs (3 atoms): from 3 s (2×2×2 k-mesh, 192 bands, 100 eV screening cutoff) to 2.4 min (2×2×2 k-mesh, 1,414 bands, 400 eV screening cutoff) on 4 vCPUs, summing to 3.6 min.", "Our DFT code, r²SCAN+rVV10 single point with band energies (3 atoms, 5×5×5 k-mesh, bands at 7 k-points): 3 s on 4 vCPUs (Intel Xeon)."]}}